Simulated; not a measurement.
{"material": "AlN with Li on 16.7% of the cation sites and P on 16.7% of the cation sites, stress-free", "series": ["AlN with 8 Li on cation sites and 8 X on cation sites, in a cell of 48 formula units, stress-free: the element X changes", "AlN with n Li on cation sites and n P on cation sites, in a cell of 48 formula units, stress-free: the number n changes"], "method": "Plane-wave PAW DFT in our DFT code, with static nuclei, in a neutral periodic cell of 48 formula units, Al32Li8P8N48. Structures were searched with the learned potential PET-MAD, which also proposed the steps, and relaxed on r²SCAN+rVV10's forces at the k-point (¼, ¼, ¼). Values in r²SCAN, PBEsol and LDA are each relaxed again in that functional, on its own lattice, and HSE06's are single points on the r²SCAN+rVV10 structures. Energies, gaps and charges are taken on four k-points that include Γ, after a search for lower electronic states, which also tries spin in the main method, and in the others if the gap is narrow. A gap is between the last filled and the first empty level there, a defect's included. The smooth cutoff is centred at 570 eV, or 510 eV in HSE06. The cell's size and c/a are free, and it keeps its hexagonal or cubic shape. The cations are in one fixed quasi-random arrangement. Coordinations are Hoppe's effective ones, with their weighted bond lengths. The layered structure is the wurtzite's own cell, relaxed with each column's mean buckling held at zero, so it needn't be a minimum. Rock salt and zinc blende have a quasi-random arrangement of their own. Two cells' levels are lined up by the mean electrostatic potential at their N atoms. There is no vibrational, surface or interface energy.", "known_errors": ["The checks against measurements give mean differences, for r²SCAN+rVV10 unless another method is named. Our marks were set beforehand. A value's is in brackets, and changes between compositions or stresses have to be within 50% of their size, with 80% going the right way.", "The lattice constant a, against AlScN and GaScN films: 0.8% off on 13 values (mark 1%); the changes are 31% off; 9 of 9 go the right way. This met our marks.", "The ratio c/a, against AlScN, AlBN, GaScN and ZnMgO films: 0.9% off on 20 values (mark 1.5%); the changes are 33% off; 12 of 12 go the right way. This met our marks.", "The HSE06 gap, against AlScN, AlBN, AlYN and ZnMgO films: 12% off on 13 values (mark 10%); the changes are 39% off; 7 of 8 go the right way. This missed our marks.", "The dopant's share past which rock salt is lower than wurtzite, against where it first appears in films: 33% off on 4 values (mark 25%). This missed our marks. It's 49% against 35 to 40% in AlScN, 37% against 58% in ZnMgO, and 19% against 30% in AlCrN.", "Other dopants weren't checked, nor the effects of vacancies or strain.", "VASP's r²SCAN+rVV10 differs by 1% on 7 energies (of 339 meV per formula unit on average).", "In undoped crystals, on 33 energies (of 350 meV per formula unit on average), the differences from the RPA are 3% for r²SCAN+rVV10, 5% for r²SCAN, 9% for PBEsol, 6% for LDA and 4% for HSE06.", "A doped cell's stress-free phases are searched twice, the second time harder. So a lower form may remain.", "Another quasi-random arrangement of the dopants changed 36 energies between phases by 5% on average, and 27 meV per formula unit at most."], "energy_over_the_wurtzite_phase_meV_per_formula_unit": {"layered hexagonal (held flat)": {"r²SCAN+rVV10": 211.0, "r²SCAN": 221.2, "PBEsol": 168.1, "LDA": 161.0, "HSE06": 207.8, "methods_agree_on_the_sign": "yes"}, "rock salt": {"r²SCAN+rVV10": 184.7, "r²SCAN": 217.9, "PBEsol": 105.2, "LDA": 89.7, "HSE06": 180.3, "methods_agree_on_the_sign": "yes"}, "zinc blende": {"r²SCAN+rVV10": -47.5, "r²SCAN": -46.3, "PBEsol": -44.7, "LDA": -47.2, "HSE06": -45.0, "methods_agree_on_the_sign": "yes"}}, "lowest_of_these": {"r²SCAN+rVV10": "zinc blende", "r²SCAN": "zinc blende", "PBEsol": "zinc blende", "LDA": "zinc blende", "HSE06": "zinc blende"}, "changes": {"from": "AlN, stress-free", "the layered hexagonal (held flat) phase's energy over the wurtzite phase's, in meV per formula unit": {"r²SCAN+rVV10": -6.4, "r²SCAN": -6.2, "PBEsol": -16.6, "LDA": -20.2, "HSE06": -8.1, "methods_agree_on_the_sign": "yes"}, "the rock salt phase's energy over the wurtzite phase's, in meV per formula unit": {"r²SCAN+rVV10": -116.2, "r²SCAN": -124.3, "PBEsol": -103.5, "LDA": -104.3, "HSE06": -110.1, "methods_agree_on_the_sign": "yes"}, "the zinc blende phase's energy over the wurtzite phase's, in meV per formula unit": {"r²SCAN+rVV10": -95.4, "r²SCAN": -94.6, "PBEsol": -89.2, "LDA": -92.3, "HSE06": -97.3, "methods_agree_on_the_sign": "yes"}, "the wurtzite phase's gap, in eV": {"r²SCAN+rVV10": -4.26, "r²SCAN": -4.28, "PBEsol": -3.84, "LDA": -4.08, "HSE06": -4.18, "methods_agree_on_the_sign": "yes"}, "the wurtzite phase's last filled and first empty levels, in eV": {"HSE06": [2.77, -1.41]}}, "phases": {"wurtzite": {"search": "PET-MAD relaxed 51 starts, of which 51 kept this phase, and r²SCAN+rVV10 refined 2.", "r²SCAN+rVV10": {"a_A": 3.092, "c_A": 4.92, "c_over_a": 1.591, "mean_u": 0.3807, "least_and_most_buckling_of_a_column_A": [0.43, 0.75], "volume_per_cation_site_A3": 20.37, "by_element": {"Al": {"coordination": 3.6, "bond_A": 1.865, "bader_charge_e": 2.5}, "Li": {"coordination": 3.5, "bond_A": 1.97, "bader_charge_e": 0.87}, "P": {"coordination": 3.6, "bond_A": 1.658, "bader_charge_e": 3.45}, "N": {"coordination": 3.2, "bond_A": 1.804, "bader_charge_e": -2.38}}}, "r²SCAN": {"a_A": 3.097, "c_A": 4.933}, "PBEsol": {"a_A": 3.1, "c_A": 4.925}, "LDA": {"a_A": 3.074, "c_A": 4.879}, "gap_eV": {"r²SCAN+rVV10": 0.63, "r²SCAN": 0.62, "PBEsol": 0.27, "LDA": 0.34, "HSE06": 1.45}}, "layered hexagonal (held flat)": {"r²SCAN+rVV10": {"a_A": 3.276, "c_A": 4.102, "c_over_a": 1.252, "mean_u": 0.5, "least_and_most_buckling_of_a_column_A": [0.0, 0.0], "volume_per_cation_site_A3": 19.06, "by_element": {"Al": {"coordination": 4.3, "bond_A": 1.918, "bader_charge_e": 2.52}, "Li": {"coordination": 4.4, "bond_A": 2.025, "bader_charge_e": 0.87}, "P": {"coordination": 3.9, "bond_A": 1.704, "bader_charge_e": 3.36}, "N": {"coordination": 3.8, "bond_A": 1.858, "bader_charge_e": -2.38}}}, "r²SCAN": {"a_A": 3.28, "c_A": 4.11}, "PBEsol": {"a_A": 3.295, "c_A": 4.086}, "LDA": {"a_A": 3.268, "c_A": 4.048}, "gap_eV": {"r²SCAN+rVV10": 0.9, "r²SCAN": 0.93, "PBEsol": 0.47, "LDA": 0.45, "HSE06": 1.68}, "last_filled_and_first_empty_levels'_shifts_from_the_wurtzite_phase_eV": {"HSE06": [-0.05, 0.18]}}, "rock salt": {"search": "PET-MAD relaxed 51 starts, of which 51 kept this phase, and r²SCAN+rVV10 refined 2.", "r²SCAN+rVV10": {"a_A": 4.066, "volume_per_cation_site_A3": 16.81, "by_element": {"Al": {"coordination": 5.5, "bond_A": 2.006, "bader_charge_e": 2.54}, "P": {"coordination": 4.2, "bond_A": 1.705, "bader_charge_e": 3.35}, "Li": {"coordination": 5.3, "bond_A": 2.116, "bader_charge_e": 0.88}, "N": {"coordination": 4.5, "bond_A": 1.923, "bader_charge_e": -2.4}}}, "r²SCAN": {"a_A": 4.076}, "PBEsol": {"a_A": 4.066}, "LDA": {"a_A": 4.021}, "gap_eV": {"r²SCAN+rVV10": 2.65, "r²SCAN": 2.74, "PBEsol": 2.04, "LDA": 2.13, "HSE06": 3.55}, "last_filled_and_first_empty_levels'_shifts_from_the_wurtzite_phase_eV": {"HSE06": [-1.34, 0.76]}}, "zinc blende": {"search": "PET-MAD relaxed 51 starts, of which 51 kept this phase, and r²SCAN+rVV10 refined 2.", "r²SCAN+rVV10": {"a_A": 4.328, "volume_per_cation_site_A3": 20.26, "by_element": {"Al": {"coordination": 3.7, "bond_A": 1.866, "bader_charge_e": 2.49}, "P": {"coordination": 3.7, "bond_A": 1.667, "bader_charge_e": 3.45}, "Li": {"coordination": 3.6, "bond_A": 1.971, "bader_charge_e": 0.87}, "N": {"coordination": 3.3, "bond_A": 1.814, "bader_charge_e": -2.38}}}, "r²SCAN": {"a_A": 4.334}, "PBEsol": {"a_A": 4.338}, "LDA": {"a_A": 4.301}, "gap_eV": {"r²SCAN+rVV10": 1.9, "r²SCAN": 1.94, "PBEsol": 1.41, "LDA": 1.43, "HSE06": 2.64}, "last_filled_and_first_empty_levels'_shifts_from_the_wurtzite_phase_eV": {"HSE06": [-0.74, 0.45]}}}, "r²SCAN+rVV10_structure_of_the_wurtzite_phase": {"cell_A": [[9.276, 0.0, 0.0], [0.0, 10.711, 0.0], [0.0, 0.0, 9.841]], "fractional_positions": {"Al": "0.9943 0.9887 0.9989; 0.1726 0.2440 0.0047; 0.0102 0.1642 0.2516; 0.9990 0.9960 0.5037; 0.1759 0.2389 0.5089; 0.0061 0.1617 0.7517; 0.1671 0.4134 0.7443; 0.9912 0.6703 0.2420; 0.1739 0.9229 0.2466; 0.0121 0.5019 0.5031; 0.9993 0.6694 0.7457; 0.1748 0.9149 0.7421; 0.3283 0.1645 0.2456; 0.4885 0.4185 0.2485; 0.4954 0.2335 0.5146; 0.3303 0.5018 0.0040; 0.5014 0.7512 0.9802; 0.5036 0.9339 0.2399; 0.4946 0.7664 0.5053; 0.4967 0.9196 0.7593; 0.8376 0.2478 0.9953; 0.6633 0.1708 0.2499; 0.6625 0.0010 0.4999; 0.8358 0.2415 0.5077; 0.6552 0.1714 0.7518; 0.8381 0.4168 0.7438; 0.6686 0.5004 0.9926; 0.8242 0.9234 0.2463; 0.6578 0.4997 0.5098; 0.8292 0.7578 0.5040; 0.6664 0.6679 0.7511; 0.8288 0.9208 0.7609", "Li": "0.1682 0.4114 0.2532; 0.3438 0.0056 0.9854; 0.3421 0.0017 0.5033; 0.3416 0.1664 0.7511; 0.5069 0.4187 0.7516; 0.3399 0.6712 0.7371; 0.6638 0.9994 0.9970; 0.8105 0.7582 0.9969", "P": "0.0036 0.4978 0.0019; 0.1764 0.7398 0.9936; 0.1562 0.7543 0.4936; 0.4980 0.2598 0.0024; 0.3352 0.6623 0.2514; 0.3288 0.4736 0.5166; 0.8360 0.4196 0.2508; 0.6664 0.6650 0.2602", "N": "0.0008 0.9942 0.1926; 0.1640 0.2465 0.1886; 0.0019 0.1647 0.4410; 0.1818 0.4231 0.4503; 0.0026 0.9966 0.6915; 0.1558 0.2551 0.6928; 0.0045 0.1631 0.9460; 0.1512 0.4240 0.9528; 0.9751 0.5017 0.1776; 0.1829 0.7379 0.1781; 0.0120 0.6685 0.4330; 0.1499 0.8913 0.4320; 0.0033 0.5036 0.6904; 0.1552 0.7473 0.6561; 0.0241 0.6481 0.9560; 0.1493 0.8753 0.9393; 0.3317 0.9998 0.1933; 0.5024 0.2583 0.1813; 0.3364 0.1798 0.4298; 0.4802 0.4360 0.4400; 0.3331 0.9914 0.6995; 0.5093 0.2580 0.6876; 0.3533 0.1973 0.9569; 0.4979 0.4145 0.9734; 0.3347 0.5213 0.1969; 0.5020 0.7232 0.2024; 0.3134 0.6802 0.4210; 0.5143 0.9124 0.4244; 0.3281 0.4969 0.6719; 0.5138 0.7525 0.6833; 0.3184 0.6654 0.9484; 0.5015 0.9079 0.9453; 0.6712 0.0130 0.1956; 0.8318 0.2769 0.1929; 0.6694 0.1763 0.4369; 0.8426 0.4243 0.4191; 0.6688 0.0056 0.6906; 0.8374 0.2502 0.6972; 0.6533 0.2042 0.9483; 0.8564 0.4283 0.9449; 0.6796 0.5043 0.2047; 0.8071 0.7402 0.2089; 0.6634 0.6612 0.4272; 0.8339 0.9174 0.4392; 0.6862 0.5061 0.6872; 0.8366 0.7506 0.6911; 0.6537 0.6543 0.9382; 0.8368 0.9200 0.9413"}}, "run_times": ["one phase's search with PET-MAD, and its r²SCAN+rVV10 relaxations in our DFT code, 6 runs (96 atoms): 108 to 521 s each on 8 vCPUs (AMD EPYC, AMD EPYC 9755, Intel Xeon).", "one route's r²SCAN+rVV10 relaxations and elastic bands in our DFT code, with starts and steps from PET-MAD (96 atoms): 887 s on 8 vCPUs (AMD EPYC 9755).", "r²SCAN+rVV10 single points in our DFT code, with a search for lower electronic states and Bader charges (96 atoms): 452 s on 8 vCPUs (AMD EPYC 9755).", "the phases, bands and saddle relaxed again in r²SCAN, in our DFT code, with steps from PET-MAD (96 atoms): 523 s on 8 vCPUs (AMD EPYC 9755).", "r²SCAN single points in our DFT code, with a search for lower electronic states (96 atoms): 161 s on 8 vCPUs (AMD EPYC 9755).", "the phases, bands and saddle relaxed again in PBEsol, in our DFT code, with steps from PET-MAD (96 atoms): 576 s on 8 vCPUs (AMD EPYC 9755).", "PBEsol single points in our DFT code, with a search for lower electronic states (96 atoms): 187 s on 8 vCPUs (AMD EPYC 9755).", "the phases, bands and saddle relaxed again in LDA, in our DFT code, with steps from PET-MAD (96 atoms): 455 s on 8 vCPUs (AMD EPYC 9755).", "LDA single points in our DFT code, with a search for lower electronic states (96 atoms): 167 s on 8 vCPUs (AMD EPYC 9755).", "HSE06 single points in our DFT code, with a search for lower electronic states (96 atoms): 62 s on one H100."]}